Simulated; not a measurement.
{"formula": "Tl2MnFeCl6", "space_group": "C2/m", "property": "magnetic ground state among collinear orders", "method": {"name": "r²SCAN+U+rVV10 (U = 1.7 eV on Mn and 2.5 eV on Fe)", "program": "dft", "known_error": "On oxides and halides with a U in our tests, it told rightly whether a magnet has a net moment or is an antiferromagnet in 158 of 184, missed measured ordered moments by 0.3 μB on average, and gave an order to 10 of 11 that really have none. Its competing phases and elements may have used any of our builds. Put on one zero, their energies agreed within 0.13 meV per atom in nine of ten, but about one magnetic run in fifty ended in another state."}, "notes": ["The moments are spins alone, and a site's is that within a sphere whose radius is about 0.4 of its atom's shortest bond.", "The values with spin–orbit coupling rest on a further run, with no atom moved and the spins started along c. All the others leave it out.", "In our tests on five chlorides and bromides, the gap in r²SCAN with a U was up to 1.5 eV too narrow.", "With a U, an order of the d orbitals can distort a crystal far more than it really does."], "caution": "Some of these results are doubtful; see the notes after them.", "values": {"magnetic_order": "ferrimagnetic", "kind_of_order_is_decided_in_this_method": true, "net_moment_μB_per_formula_unit": 1.0, "magnetisation_T": 0.048, "site_moments_μB": {"Mn": 4.43, "Fe": -3.56}, "with_spin_orbit": {"sizes_of_spin_moments_μB": {"Mn": 4.43, "Fe": 3.56}, "net_spin_moment_μB_per_formula_unit": 1.0}, "without_it_on_the_same_k_points": {"sizes_of_spin_moments_μB": {"Mn": 4.43, "Fe": 3.56}, "net_spin_moment_μB_per_formula_unit": 1.0}, "list_of_orders": [{"order": "the ground state's order (spins opposed in all of the Fe–Mn pairs at 4.88 Å, all at 4.92 Å, all at 5.08 Å and none of the Mn–Mn pairs at 6.91 Å)", "energy_meV_per_magnetic_atom": -50}, {"order": "spins opposed in all of the Fe–Mn pairs at 4.88 Å, none at 4.92 Å, all at 5.08 Å and all of the Mn–Mn pairs at 6.91 Å", "energy_meV_per_magnetic_atom": -38}, {"order": "spins opposed in all of the Fe–Mn pairs at 4.88 Å, all at 4.92 Å, none at 5.08 Å and none of the Mn–Mn pairs at 6.91 Å", "energy_meV_per_magnetic_atom": -37}, {"order": "parallel spins", "energy_meV_per_magnetic_atom": 0}]}, "structure": {"cell": {"a": 9.741, "b": 10.1, "c": 6.909, "beta": 134.64}, "sites": [["Tl", "4g", 0, 0.2482, 0], ["Mn", "2c", 0, 0, 0.5], ["Fe", "2d", 0, 0.5, 0.5], ["Cl", "4h", 0, 0.2502, 0.5], ["Cl", "4i", 0.2111, 0, 0.0009], ["Cl", "4i", 0.2945, 0, 0.5789]], "relaxed_in": "r²SCAN+U+rVV10 (U = 1.7 eV on Mn and 2.5 eV on Fe)", "starting_structure": "a calculated one from the Alexandria database"}, "ground_state": {"method": "r²SCAN+U+rVV10", "program": "dft", "energy_above_hull_meV_per_atom": 16}, "notes_on_the_results": {"notes": ["By their coarse meshes of k-points, the list's energies can be several meV off.", "The crystal's relaxation began in space group R-3 with 10 atoms in the primitive cell, and didn't keep that symmetry.", "Spins are opposed in all of the Fe–Mn pairs at 4.87 Å and in all at 4.92 Å. The pairs that Cl bridges at over 140° are Fe–Cl–Mn at 4.87 to 5.05 Å (162 to 180°), all opposed.", "This is the lowest state found from ten collinear starts. The list's distances and energies, per Mn or Fe atom, are from rougher runs with fewer k-points, on the structure relaxed from parallel spins. With the two compared states relaxed and with the full k-points, this state lies 52 meV per Mn or Fe atom below parallel spins. The list leaves out further states, from −33 up.", "The electrons with a U may settle in several states, and this is the lowest that a search found in this cell. The orbitals with a U have less symmetry than the starting structure, and the atoms were free to follow. A run that starts from free atoms' orbitals, with high parallel spins, ends instead in another insulating state. That lies 3 meV per atom above the lowest state that a search of the orbitals finds, with both on a starting guess that a learned potential had relaxed and DFT hadn't."]}}